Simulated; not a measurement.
{"formula": "Eu5Ru2O12", "space_group": "C2/m", "property": "band gap and magnetic moments under pressure", "method": {"name": "r²SCAN, from cells of slightly less and more volume with the shape and atoms relaxed, at 0 K", "program": "dft", "known_error": "In our tests of r²SCAN on nine mostly stiff crystals without moments, the gap's dE/d ln V was on average 1.0 eV from the measured one and its dE/dP 7 meV per GPa, though a soft crystal's error per GPa can be many times that, and those tests say nothing of a magnet's slopes."}, "notes": ["The remaining notes are on the crystal's structure and ground state.", "r²SCAN puts Eu's filled 4f levels too high, which narrows the gap of a compound of divalent Eu or closes it, and its volume can be 5% too small. It also binds trivalent Eu too weakly, by about 0.6 eV for each Eu atom beyond its usual error, in our test against measurement.", "Beside the open 4f shell of trivalent Ce, Eu or Yb, the gap in r²SCAN usually opens at the 4f levels, and was 4 to 8 times too narrow in our tests on five oxides.", "r²SCAN can choose the wrong magnetic order, or give one to a crystal that really has none."], "caution": "The crystal's structure or ground state is in some doubt; see the notes after the results.", "values": {"gap_slope_with_pressure_meV_per_GPa": 22.3, "gap_slope_with_log_volume_eV": -3.24, "least_direct_gap_slope_with_log_volume_eV": -3.06, "log_moment_slope_with_log_volume": 0.11, "hydrostatic_bulk_modulus_GPa": 145}, "structure": {"cell": {"a": 12.561, "b": 5.849, "c": 7.495, "beta": 107.53}, "sites": [["Eu", "2a", 0, 0, 0], ["Eu", "4i", 0.3061, 0, 0.1427], ["Eu", "4i", 0.3112, 0, 0.6693], ["Ru", "4h", 0, 0.2357, 0.5], ["O", "4i", 0.0006, 0, 0.6878], ["O", "4i", 0.4993, 0, 0.3248], ["O", "8j", 0.1542, 0.2503, 0.0761], ["O", "8j", 0.1605, 0.2573, 0.5797]], "relaxed_in": "r²SCAN", "starting_structure": "a calculated one from the Open Quantum Materials Database"}, "ground_state": {"method": "r²SCAN", "program": "dft", "energy_above_hull_meV_per_atom": 0, "band_gap_eV": 0.27, "magnetic_order": "antiferromagnetic"}, "notes_on_the_results": {"notes": ["With 1% less and more volume (steps of 0.01 in ln V), and the shape and atoms relaxed, in the same magnetic order, the pressure changes by +1.49 and −1.42 GPa, which is a bulk modulus of 145 GPa. Each 1% of volume changes a by 0.29%, b by 0.35% and c by 0.36%, and the angles too.", "The r²SCAN gap changes by +32 meV when squeezed and by −33 meV when stretched, so dE/d ln V is −3.24 eV and dE/dP is 22.3 meV per GPa.", "The least direct gap changes by +31 meV when squeezed and by −31 meV when stretched, so its dE/d ln V is −3.06 eV and its dE/dP is 21.1 meV per GPa.", "The integral of the spin density's size, which is 1.88 μB per atom, changes by −0.11% when squeezed and by +0.11% when stretched, so d ln m/d ln V is 0.11.", "The remaining notes are on the crystal's structure and ground state.", "Its Eu has a moment of about 6 μB, which marks it as trivalent, or nearly so. The real trivalent ion has no moment in its ground state, since its orbital moment, which is left out here, cancels its spin. r²SCAN also puts its one empty majority-spin 4f level at or just above the Fermi level, which closes any real gap or makes it far too narrow.", "In its magnetic order, a distortion strains the crystal by up to 0.7% and shifts atoms by up to 0.03 Å, which is averaged out in the structure that is given.", "The ground state leaves out spin–orbit coupling, which is strong on Ru, and can change or remove the moments, and with them the order and any gap."]}, "run_times": {"this_property": ["r²SCAN relaxation in a fixed cell, 9 runs (38 atoms, 80 k-points, spin-polarised): from 1.7 min (3 steps) to 2.7 min (5 steps) on 16 vCPUs (AMD EPYC), summing to 20 min.", "r²SCAN single point with band energies, 3 runs (38 atoms, 80 k-points, bands at 147 k-points, spin-polarised): 2.3 to 2.8 min each on 16 vCPUs (AMD EPYC), summing to 7.8 min.", "Together these used 7.4 vCPU-hours."]}}